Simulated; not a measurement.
{"formula": "Ag2GaAsSe4", "space_group": "I-4", "property": "band gap", "method": {"name": "HSE06, without phonons or spin–orbit coupling, but for the values that name the coupling", "program": "dft", "known_error": "In our tests on 80 compounds of Cu or Ag, HSE06 missed the measured gap by 0.35 eV on average, and was usually too narrow."}, "notes": ["HSE06's band edges were sought on its k-mesh, at points where the ground state's bands lie at or near their edges, and where its own levels pointed to a narrower gap. So a place that symmetry doesn't fix is usually taken from those bands, and is only rough.", "Coordinates of k are in the reciprocal axes of the conventional cell."], "structure": {"cell": {"a": 6.037, "c": 11.434}, "sites": [["Ag", "2a", 0, 0, 0], ["Ag", "2c", 0, 0.5, 0.25], ["Ga", "2b", 0, 0, 0.5], ["As", "2d", 0, 0.5, 0.75], ["Se", "8g", 0.2325, 0.2355, 0.6188]], "relaxed_in": "r²SCAN+rVV10", "starting_structure": "a calculated one from the Alexandria database"}, "values": {"band_gap_eV": 1.44, "gap_type": "indirect", "valence_top_at": "near k = (0.33, 0.06, 0)", "conduction_bottom_at": "zone-boundary point k = (0.5, 0.5, 0)", "least_direct_gap_eV": 1.71, "least_direct_gap_at": "near k = (0, 0, 0.4)", "band_gap_with_spin_orbit_eV": 1.39}, "ground_state": {"method": "r²SCAN+rVV10", "program": "dft", "energy_above_hull_meV_per_atom": 126, "band_gap_eV": 1.03, "magnetic_order": "none"}, "notes_on_the_results": {"notes": ["The gap with spin–orbit coupling is HSE06's, less the 0.05 eV that the coupling takes from the gap in r²SCAN on this structure."]}, "run_times": {"this_property": ["HSE06 single point with band energies (8 atoms, 75 k-points, bands at 9 k-points): 31 s on 16 vCPUs (AMD EPYC).", "r²SCAN single point, 2 runs (8 atoms): 9 s (4×4×4 k-mesh) and 19 s (200 k-points) on 4 vCPUs (AMD EPYC).", "r²SCAN single point with band energies, 3 runs (8 atoms, 4×4×4 k-mesh): from 13 s (bands at 15 k-points) to 22 s (bands at 64 k-points) on 4 vCPUs (AMD EPYC), summing to 49 s.", "r²SCAN+SOC single point with band energies (8 atoms, 4×4×4 k-mesh, with a search for the band edges over many further k-points): 24 s on 16 vCPUs (AMD EPYC).", "Together these used 20 vCPU-minutes.", "Of these, the runs added for a study of the band edges with spin–orbit coupling (methods run: r²SCAN, r²SCAN+SOC) used 12 vCPU-minutes.", "A calculation may also rest on runs that weren't added for it."]}}